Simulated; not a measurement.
{"formula": "Co3Mn3Ti2O16", "space_group": "Cm", "property": "band gap", "method": {"name": "HSE06, without phonons or spin–orbit coupling", "program": "dft", "known_error": "In our tests on 44 magnetic insulators of 3d metals, HSE06 missed the measured gap, mostly an edge of absorption, by 0.7 eV on average, and was usually too wide."}, "notes": ["Whether the gap is direct is judged in the zone of the magnetic cell, which is twice as large as the crystal's primitive cell and folds its bands.", "Excitations within a partly filled d shell can absorb light far below this gap.", "The remaining notes are on the crystal's structure and ground state.", "r²SCAN+U can choose the wrong magnetic order, or give one to a crystal that really has none."], "structure": {"cell": {"a": 9.737, "b": 5.632, "c": 8.908, "beta": 90.79}, "sites": [["Co", "2a", 0, 0, 0], ["Co", "4b", 0.0842, 0.2517, 0.499], ["Mn", "2a", 0.3361, 0, 0.4967], ["Mn", "4b", 0.2511, 0.2524, 0.9963], ["Ti", "2a", 0.5013, 0, 0.2182], ["Ti", "2a", 0.8363, 0, 0.7162], ["O", "2a", 0.0059, 0, 0.6052], ["O", "2a", 0.1674, 0, 0.3921], ["O", "2a", 0.1669, 0, 0.892], ["O", "2a", 0.3343, 0, 0.111], ["O", "2a", 0.5015, 0, 0.6077], ["O", "2a", 0.6493, 0, 0.3834], ["O", "2a", 0.686, 0, 0.8735], ["O", "2a", 0.8338, 0, 0.1075], ["O", "4b", 0.085, 0.2448, 0.1083], ["O", "4b", 0.2496, 0.2476, 0.609], ["O", "4b", 0.4103, 0.2798, 0.8782], ["O", "4b", 0.4293, 0.2237, 0.3771]], "relaxed_in": "r²SCAN+U (U = 2.3 eV on Co, 1.7 eV on Mn and 1.4 eV on Ti)", "starting_structure": "a calculated one from the Materials Project"}, "values": {"band_gap_eV": 2.7, "gap_type": "direct", "least_direct_gap_eV": 2.7, "sizes_of_the_largest_moments_within_atomic_spheres_μB": {"Mn": 2.63, "Co": 1.0, "O": 0.12}}, "ground_state": {"method": "r²SCAN+U", "program": "dft", "energy_above_hull_meV_per_atom": 117, "band_gap_eV": 1.59, "magnetic_order": "antiferromagnetic"}, "run_times": {"this_property": ["HSE06 single point with band energies (48 atoms, 18 k-points, bands at 6 k-points, spin-polarised): 2.5 min on 32 vCPUs (AMD EPYC)."]}}